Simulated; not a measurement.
{"formula": "VCuZn2", "space_group": "P4/mmm", "property": "magnetic moments under pressure", "method": {"name": "r²SCAN, from cells of slightly less and more volume with the shape and atoms relaxed, at 0 K", "program": "dft", "known_error": "In our tests of r²SCAN on three strongly magnetic metals, the net moment's fall with pressure was within 12% of the measured one in two of them, but three times too small in YFe₂, and in 29 crystals whose d ln m/d ln V was 1 or more, another meta-GGA found no magnetic order in half, and typically differed by a factor of two in the rest."}, "caution": "The crystal's structure or ground state is in some doubt; see the notes after the results.", "structure": {"cell": {"a": 2.7, "c": 7.229}, "sites": [["V", "1a", 0, 0, 0], ["Cu", "1b", 0, 0, 0.5], ["Zn", "2h", 0.5, 0.5, 0.2669]], "relaxed_in": "r²SCAN", "starting_structure": "a calculated one from the Alexandria database"}, "values": {"log_moment_slope_with_log_volume": 2.01, "hydrostatic_bulk_modulus_GPa": 124}, "ground_state": {"method": "r²SCAN", "program": "dft", "energy_above_hull_meV_per_atom": 0, "magnetic_order": "antiferromagnetic"}, "notes_on_the_results": {"notes": ["With 2% less and more volume (steps of 0.02 in ln V), and the shape and atoms relaxed, in the same magnetic order, the pressure changes by +2.59 and −2.35 GPa, which is a bulk modulus of 124 GPa. Each 1% of volume changes a by 0.41% and c by 0.19%.", "The integral of the spin density's size, which is 0.53 μB per atom, changes by −4.08% when squeezed and by +3.94% when stretched, so d ln m/d ln V is 2.01.", "The remaining notes are on the crystal's structure and ground state.", "Only some starts reach its moments, and DFT often gives such a metal moments that the real one lacks, so this one's may not be real."]}, "run_times": {"this_property": ["r²SCAN relaxation in a fixed cell, 5 runs (8 atoms, 972 k-points, spin-polarised): from 10 s (1 step) to 22 s (3 steps) on 16 vCPUs (AMD EPYC), summing to 83 s."]}}